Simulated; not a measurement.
{"material": "amorphous Si₈₄Ca₁₆ oxide", "family": "silicate glasses and oxynitrides", "design": {"base": "Si", "second": "Ca", "second_percent": 16, "third": null, "third_percent": 0, "fourth": null, "fourth_percent": 0, "nitrogen": 0}, "nominal_atomic_percent": {"Ca": 5.63, "O": 64.79, "Si": 29.58}, "method": "One cell of this glass, which learned potentials quenched from the melt and DFT then relaxed. One cell's values scatter about the glass's. Springs kept the hot anions from pairing. So fast a quench leaves more disorder than a real glass has, and the composition may really crystallise or unmix. VASP then calculated the cells in r²SCAN+rVV10 at one k-point, without spin. A cell counts as relaxed if no force is over 0.15 eV/Å. A learned potential proposes how the ions follow a strain or a field, and directions in which it slides are pinned. That can leave one cell's modulus a fifth too high. The moduli are Voigt's averages, an upper bound. Neighbours are counted within 1.32 times the cation's usual distance to its three nearest anions, and their means are over the cations. The mean bond length averages each kind of bond's median. The formation energy is from the elements' crystals and molecules, whose runs had their own cutoff and k-meshes, with no correction. The electrons' responses are plain r²SCAN's. The spectrum is of independent electrons on a finer mesh, with the empty bands raised by HSE06's shift. Tauc's line is fitted where α is 30,000 to 200,000 per cm, and no gap is given where it ends well below the cells' lowest transitions. The index is at 633 nm, from ε∞ in a finite field, with that spectrum's dispersion.", "check_against_measurements": {"summary": "Against measurements on dense films and bulk glasses of oxides and oxynitrides, this method's mean error, and its root-mean-square error in a change, were: density 1% low and 5% (45 cases); Young's modulus 18% low and 21% (29 cases); index 1% high and 3% (34 cases); dielectric constant κ 3% low and 37% (76 cases); Tauc gap 13% low and 23% (31 cases, and 1 with no value). Over amorphous materials of all sorts, they were 1% high and 2% for 50 bond lengths, and 1% high and 13% for 53 coordination numbers. No formation energy or thermal conductivity was compared.", "properties": {"density": {"bar": "met", "least_change_taken_as_resolved": "12%"}, "Young's modulus": {"bar": "missed, with an error in a change of 21% (23% among films), against a bar of 11% and 64% for predicting no change", "least_change_taken_as_resolved": "26%"}, "refractive index": {"bar": "missed, with an error in a change of 4.1% among films, against a bar of 3.5% and 19% for predicting no change", "least_change_taken_as_resolved": "7%"}, "dielectric constant κ": {"bar": "missed, with an error in a change of 37% (45% among films), against a bar of 15% and 90% for predicting no change", "least_change_taken_as_resolved": "57%"}, "Tauc gap": {"bar": "missed, with an error in a change of 23%, against a bar of 9% and 39% for predicting no change", "least_change_taken_as_resolved": "26%"}, "mean bond length": {"bar": "missed, with an error in a change of 2.7% among films, against a bar of 2% and 22% for predicting no change", "least_change_taken_as_resolved": "4%"}, "mean coordination number": {"bar": "missed, with an error in a change of 13% (15% among films), against a bar of 10% and 69% for predicting no change", "least_change_taken_as_resolved": "17%"}}}, "atoms_in_the_cell": {"Ca": 5, "O": 65, "Si": 30}, "density_g_per_cm3": 2.237, "youngs_modulus_gpa": 61.805, "mean_coordination": 4.114, "mean_bond_length_angstrom": 1.746, "formation_energy_ev_per_atom": -3.011, "static_dielectric_constant": 5.056, "refractive_index": 1.481, "tauc_gap_ev": 6.944, "bulk_modulus_gpa": 39.788, "shear_modulus_gpa": 24.899, "electronic_dielectric_constant": 2.168, "hse06_gap_between_levels_at_gamma_ev": 5.715, "failures": [], "structure_from_the_learned_potential": {"cubic_cell_side_angstrom": 11.572, "positions_angstrom": {"Ca": [[11.026, 0.758, 3.787], [4.315, 3.748, 11.119], [10.338, 6.894, 7.461], [2.364, 1.69, 1.622], [0.645, 8.96, 2.405]], "O": [[0.572, 10.045, 10.004], [4.551, 10.657, 1.749], [5.455, 8.081, 8.957], [0.836, 5.444, 1.618], [2.946, 10.456, 11.119], [8.391, 1.862, 3.433], [9.74, 9.216, 9.722], [10.863, 2.572, 5.562], [11.358, 10.172, 4.229], [2.61, 10.834, 8.539], [10.029, 2.943, 8.071], [0.557, 4.28, 4.04], [3.662, 4.864, 7.783], [8.269, 2.988, 5.878], [6.101, 8.516, 6.382], [3.084, 6.843, 3.279], [5.469, 6.657, 2.05], [10.796, 8.624, 6.397], [8.16, 3.167, 9.768], [4.412, 1.858, 0.812], [2.429, 5.856, 5.606], [7.266, 9.189, 10.394], [6.435, 6.784, 11.077], [1.469, 6.211, 8.069], [9.307, 0.81, 9.395], [3.675, 7.989, 5.609], [9.665, 1.147, 1.323], [2.436, 8.303, 9.545], [5.995, 4.474, 0.614], [7.843, 4.463, 3.734], [3.385, 5.572, 1.04], [6.155, 6.079, 7.494], [8.552, 3.503, 1.411], [7.049, 1.301, 1.07], [10.098, 5.24, 2.69], [5.279, 4.471, 5.776], [6.072, 2.623, 4.261], [0.579, 0.817, 0.735], [7.971, 7.864, 8.189], [10.627, 5.184, 6.124], [5.072, 9.658, 4.149], [1.507, 1.431, 3.812], [1.306, 3.912, 6.67], [7.931, 6.074, 1.555], [11.352, 3.026, 1.848], [10.596, 2.605, 10.814], [1.524, 9.885, 6.322], [3.52, 2.71, 4.944], [2.507, 0.721, 6.255], [5.854, 2.142, 10.345], [5.878, 3.686, 8.35], [5.496, 11.327, 11.098], [4.388, 4.535, 3.288], [1.791, 5.942, 10.679], [8.01, 10.429, 8.134], [4.182, 10.324, 6.566], [11.505, 7.488, 9.629], [11.173, 8.665, 0.486], [9.296, 0.783, 6.76], [2.109, 3.534, 0.183], [3.852, 0.366, 3.896], [4.86, 8.789, 11.458], [2.54, 9.738, 3.086], [1.103, 7.936, 4.62], [7.115, 1.364, 8.115]], "Si": [[4.108, 5.904, 2.458], [6.782, 2.595, 9.119], [0.055, 4.093, 5.594], [8.33, 1.947, 1.772], [5.984, 8.2, 10.496], [8.424, 0.387, 8.088], [9.595, 2.41, 9.572], [2.79, 1.268, 4.745], [11.504, 4.482, 2.562], [4.785, 3.581, 4.524], [4.431, 10.306, 0.195], [3.936, 10.436, 3.237], [2.554, 7.224, 4.757], [9.612, 2.385, 6.588], [5.708, 1.238, 0.154], [2.157, 9.923, 9.792], [7.635, 2.994, 4.38], [1.478, 6.989, 9.504], [8.277, 9.197, 9.147], [8.583, 4.847, 2.334], [11.01, 1.882, 0.675], [1.929, 5.079, 0.479], [2.233, 5.186, 7.047], [5.236, 4.774, 7.337], [0.316, 9.218, 5.431], [11.115, 8.881, 10.512], [6.436, 5.949, 0.908], [2.676, 10.824, 6.92], [4.792, 9.146, 5.649], [6.389, 7.646, 7.704]]}}, "structure_relaxed_by_dft": {"cubic_cell_side_angstrom": 11.563, "positions_angstrom": {"Ca": [[10.942, 0.69, 3.849], [4.326, 3.753, 11.09], [10.321, 6.825, 7.47], [2.357, 1.704, 1.614], [0.64, 8.86, 2.458]], "O": [[0.5, 10.04, 9.972], [4.482, 10.619, 1.748], [5.393, 7.995, 8.939], [0.845, 5.464, 1.614], [2.883, 10.459, 11.104], [8.416, 1.857, 3.428], [9.654, 9.149, 9.844], [10.881, 2.575, 5.529], [11.336, 10.103, 4.246], [2.542, 10.882, 8.532], [10.06, 2.977, 8.046], [0.62, 4.279, 4.024], [3.664, 4.881, 7.831], [8.279, 3.012, 5.86], [6.096, 8.539, 6.401], [3.11, 6.828, 3.308], [5.494, 6.69, 2.044], [10.782, 8.588, 6.456], [8.18, 3.189, 9.736], [4.429, 1.899, 0.851], [2.472, 5.836, 5.625], [7.145, 9.283, 10.301], [6.488, 6.855, 11.083], [1.449, 6.201, 8.063], [9.346, 0.839, 9.371], [3.669, 7.997, 5.643], [9.697, 1.151, 1.3], [2.397, 8.338, 9.494], [6.001, 4.518, 0.577], [7.815, 4.449, 3.705], [3.401, 5.594, 1.051], [6.153, 6.058, 7.423], [8.547, 3.489, 1.394], [7.061, 1.262, 1.088], [10.104, 5.196, 2.708], [5.216, 4.383, 5.8], [6.069, 2.59, 4.259], [0.633, 0.847, 0.628], [7.937, 7.853, 8.204], [10.654, 5.161, 6.103], [5.066, 9.657, 4.167], [1.429, 1.373, 3.778], [1.341, 3.885, 6.664], [7.959, 6.075, 1.546], [11.383, 3.023, 1.832], [10.605, 2.663, 10.8], [1.516, 9.87, 6.323], [3.462, 2.698, 4.809], [2.469, 0.735, 6.227], [5.895, 2.143, 10.372], [5.876, 3.679, 8.365], [5.431, 11.336, 11.106], [4.458, 4.549, 3.275], [1.817, 5.986, 10.674], [8.106, 10.421, 8.092], [4.16, 10.341, 6.584], [11.473, 7.476, 9.62], [11.23, 8.616, 0.506], [9.315, 0.818, 6.729], [2.128, 3.563, 0.178], [3.791, 0.334, 3.877], [4.792, 8.785, 11.42], [2.534, 9.636, 3.149], [1.093, 7.881, 4.672], [7.131, 1.353, 8.125]], "Si": [[4.143, 5.918, 2.461], [6.795, 2.592, 9.124], [0.105, 4.08, 5.572], [8.351, 1.929, 1.761], [5.935, 8.218, 10.465], [8.463, 0.403, 8.065], [9.624, 2.443, 9.547], [2.727, 1.25, 4.701], [11.528, 4.472, 2.557], [4.772, 3.548, 4.495], [4.366, 10.302, 0.186], [3.907, 10.39, 3.247], [2.568, 7.21, 4.782], [9.632, 2.424, 6.565], [5.706, 1.242, 0.183], [2.09, 9.949, 9.771], [7.631, 2.982, 4.368], [1.465, 7.006, 9.485], [8.252, 9.2, 9.138], [8.588, 4.831, 2.322], [11.038, 1.896, 0.644], [1.948, 5.11, 0.476], [2.242, 5.175, 7.063], [5.223, 4.749, 7.344], [0.302, 9.172, 5.468], [11.085, 8.852, 10.529], [6.46, 5.984, 0.898], [2.645, 10.838, 6.915], [4.78, 9.161, 5.674], [6.368, 7.62, 7.696]]}}, "run_times": ["melt and quench on the learned potential PET-MAD-S 1.6 (with VASP's single points, to correct its pressure), 6 runs (99 to 102 atoms): 6,671 to 8,166 s each on 4 vCPUs (AMD EPYC).", "r²SCAN+rVV10 relaxation in VASP, 6 runs (99 to 102 atoms): 306 to 2,117 s each on 16 vCPUs (AMD EPYC, Intel Xeon).", "r²SCAN response to a field in VASP, 4 runs (99 to 102 atoms): 1,452 to 2,694 s each on 16 vCPUs (AMD EPYC).", "r²SCAN response to a field in VASP (again, by damped steps, as the Born charges had missed their sum rule), 2 runs (102 atoms): 1,353 to 2,665 s each on 16 vCPUs (AMD EPYC, Intel Xeon).", "r²SCAN+rVV10 force constants in VASP, 4 runs (99 to 102 atoms): 508 to 914 s each on 16 vCPUs (AMD EPYC, Intel Xeon).", "r²SCAN+rVV10 elastic constants in VASP, 6 runs (99 to 102 atoms): 702 to 1,412 s each on 16 vCPUs (AMD EPYC, Intel Xeon).", "HSE06 levels in VASP, 4 runs (99 to 102 atoms): 134 to 190 s each on 16 vCPUs (AMD EPYC, Intel Xeon).", "r²SCAN optical spectrum in VASP, 4 runs (99 to 102 atoms): 613 to 1,272 s each on 16 vCPUs (AMD EPYC)."]}